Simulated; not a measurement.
{"formula": "YRhZn2", "space_group": "Cmcm", "property": "orbital make-up of the electronic states", "method": {"name": "r²SCAN, with Löwdin's projections of the states", "program": "our DFT code", "known_error": "In our tests on 61 crystals, our DFT code and VASP agreed within 0.05 eV on a centre and 1 point on a share nine times in ten, but another choice of orbitals often changes a share by 10 to 60% of itself, and typically moves a centre by 0.1 eV, or by 0.3 for an early metal's d and 0.7 for a metal's p."}, "notes": ["Our DFT code projects the states on free atoms' orbitals, made orthogonal by Löwdin's method, and our own script averages over energy, so counts and shares are approximate.", "A shell's centre is the mean energy of the middle 80% of its filled states, over all its element's atoms, and its marks are the means around their 10% and 90% points. Its count includes its share of the bonds, so a formally empty shell has one too.", "In our tests against measurement (in arXiv:1505.05245 and arXiv:2007.11150), r²SCAN put the d states of Zn and Cd 1.6 to 3.2 eV too high.", "Energies are from the Fermi level, and states are counted down to −12 eV, or −17 for Y 4d and Zn 3d. A shell may have gaps between its marks, so its centre is a mean and needn't be a level. Weight in a distant band can pull a mark far out, and the centre too.", "Densities of states are of both spins, and are converged to about 5%, except beside narrow peaks and in dips. Those at the Fermi level are averaged over about 0.1 eV, so beside a steep edge they take in its tail.", "The d shell of Y is wide enough to take in part of the neighbours' states, so its weight in the filled states and at the Fermi level can be too high."], "caution": "Some of these results are doubtful; see the notes after them.", "structure": {"cell": {"a": 4.176, "b": 9.604, "c": 7.095}, "sites": [["Y", "4c", 0, 0.0751, 0.25], ["Rh", "4c", 0, 0.7888, 0.25], ["Zn", "8f", 0, 0.3614, 0.057]], "relaxed_in": "r²SCAN", "starting_structure": "a calculated one from the Alexandria database"}, "values": {"filled_shells": {"Y 4d": {"electrons_per_atom": 2.4, "centre_eV": -2.52, "lower_mark_eV": -5.8, "upper_mark_eV": -0.3}, "Rh 4d": {"electrons_per_atom": 8.7, "centre_eV": -2.39, "lower_mark_eV": -4.1, "upper_mark_eV": -1.1}, "Zn 3d": {"electrons_per_atom": 10.0, "centre_eV": -7.29, "lower_mark_eV": -7.6, "upper_mark_eV": -7.0}}, "states_at_the_fermi_level_per_eV_per_atom": 0.53, "mean_states_per_eV_per_atom_in_ranges_from_the_fermi_level": {"−1.5 to 0 eV": 0.55, "−0.3 to 0 eV": 0.56, "0 to 0.3 eV": 0.52, "0 to 1.5 eV": 0.54}, "shares_at_the_fermi_level_percent": {"Y 4d": 38, "Rh 4d": 22, "Zn 3d": 1, "the rest": 40}, "states_at_the_fermi_level_per_eV_per_atom_of_its_element": {"Y 4d": 0.8, "Rh 4d": 0.46, "Zn 3d": 0.012}}, "ground_state": {"method": "r²SCAN", "program": "our DFT code", "energy_above_hull_meV_per_atom": 46, "magnetic_order": "none"}, "notes_on_the_results": {"notes": ["Within 1.5 eV of the Fermi level the density of states, per eV and atom and averaged over about 0.1 eV, is highest (0.72) at −1.25 eV. Within 1.5 eV of the Fermi level it is lowest (0.34) at the upper end of that range.", "The rest of the states lies in shells that aren't named, such as most elements' outer s, or in no orbital, as between the atoms. At the Fermi level it is so large that the named shells are a poor description. Most metals' empty p shells aren't projected on, so their neighbours' counts and shares take in part of that weight."]}, "run_times": {"this_property": ["Our DFT code, r²SCAN single point with density of states (8 atoms, 405 k-points, 2,890-point k-mesh for the density of states): 15 s on 16 vCPUs (AMD EPYC)."]}}